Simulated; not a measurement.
{"formula": "Ba3Au2Al9", "space_group": "Immm", "property": "Mössbauer parameters", "of": {"nucleus": "197Au"}, "method": {"name": "r²SCAN", "program": "dft", "known_error": "Those of linear gold(I) were 11 to 38% too small, and those of square-planar gold(III) up to 1.9 mm/s off, most of all where the measured one is near zero."}, "notes": ["Spin–orbit coupling is left out, which can move the gradients at and beside Au. In our tests it moved some heavy elements' by next to nothing, and Bi's in Bi₂Se₃ by over half.", "The line was fitted to shifts from −1.47 to +2.45 mm/s, so one outside that range may be further off."], "caution": "The crystal's structure or ground state is in some doubt; see the notes after the results.", "structure": {"cell": {"a": 4.413, "b": 12.008, "c": 12.854}, "sites": [["Ba", "2a", 0, 0, 0], ["Ba", "4i", 0, 0, 0.2972], ["Au", "4h", 0, 0.2241, 0.5], ["Al", "2d", 0.5, 0, 0.5], ["Al", "8l", 0, 0.302, 0.1083], ["Al", "8l", 0, 0.3095, 0.314]], "relaxed_in": "r²SCAN", "starting_structure": "a guess, made by putting other elements into a known structure and scaling its cell"}, "values": {"sites": {"Au": {"isomer_shift_mm_per_s": null, "quadrupole_splitting_mm_per_s": 1.8, "Vzz_1e21_V_per_m2": 16.8, "asymmetry": 0.26, "Vzz_axis": "along b"}}}, "ground_state": {"method": "r²SCAN", "program": "dft", "energy_above_hull_meV_per_atom": 104, "magnetic_order": "none"}, "notes_on_the_results": {"notes": ["The parameters are for atoms at rest. Velocities are for the γ ray of 77.3 keV. The splitting has the sign of eQVzz, for the ground level's tabulated quadrupole moment Q of +547 mb (Stone, IAEA, INDC(NDS)-0833, 2021).", "At Au the isomer shift comes out as +4.01 mm/s.", "By Löwdin's projections in the DFT code, Au's d orbitals hold 9.55 electrons, and dxy + dx²−y² − (dxz + dyz)/2 − dz² is −0.14, with z along the axis of Vzz. These counts move charge from anions to cations, so they compare only between sites with like neighbours, and to about 0.03 electron. A positive imbalance makes Vzz more positive, but uneven p orbitals, which aren't counted, often outweigh it.", "The isomer shift is against a source in Pt, from the density at the nucleus by a straight line that is fitted to the measured shifts of 12 sites. It misses those by nearly a fifth of their range, so the shift isn't given as a value.", "The remaining notes are on the crystal's structure and ground state.", "The crystal's relaxation moved far from the starting structure."]}, "run_times": {"this_property": ["r²SCAN single point with electric field gradients (14 atoms, 576 k-points): 37 s on 4 vCPUs (Intel Xeon).", "r²SCAN single point with electric field gradients on a coarser k-mesh as a check (14 atoms, 288 k-points): 91 s on 4 vCPUs (Intel Xeon).", "r²SCAN single point (14 atoms, 288 k-points): 11 s on 16 vCPUs (AMD EPYC).", "Together these used 11 vCPU-minutes."]}}